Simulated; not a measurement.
{"formula": "La4CoO8", "space_group": "Cmmm", "property": "magnetic ordering temperature, exchange couplings and magnons", "method": {"name": "r²SCAN+U (U = 2.3 eV on Co) fit to collinear orders' energies, with a classical Monte Carlo", "program": "The DFT code and UppASD 6.0.2", "known_error": "On oxides and fluorides with a U it was mostly too low, and came within a quarter of the measured ordering temperature for 7 of 9 in our first test but only 1 of 11 in a second, where it gave 0.1 to 2 times the measured one, and it was far too high for a ferromagnetic iodide."}, "notes": ["These values belong to the calculated collinear order, which may well not be the real one, and another order would have others.", "The couplings are from the energies of collinear orders, with the relaxed crystal held. 10 runs were made, in cells of up to 26 atoms. The k-meshes have 36 to 45 points.", "They are fitted to E = −Σ J e·e over pairs of unit vectors, so a positive J favours parallel spins. There are 5 couplings, out to 8.7 Å, which take in those of longer bonds. They have as many terms as there are energies, so nothing tests the fit.", "The model leaves out anisotropy, which can hold a collinear order against a small gain.", "The Curie–Weiss temperature is much rougher than an ordering temperature, and can have the wrong sign where couplings compete.", "A coupling's neighbours are the number of such pairs that an atom of its first site has, on average.", "With the same couplings, quantum spins S would have mean-field and Curie–Weiss temperatures (S + 1)/S times as large as these classical ones.", "With a U the couplings and magnons may still be too strong. Classical spins order too low, which can hide that in the temperature.", "The remaining notes are on the crystal's structure and ground state.", "In our tests on oxides, the gap in r²SCAN with a U missed measured ones by 0.5 eV on average, and was about as often too wide as too narrow.", "r²SCAN+U can choose the wrong magnetic order, or give one to a crystal that really has none."], "caution": "The crystal's structure or ground state is in some doubt; see the notes after the results.", "structure": {"cell": {"a": 5.286, "b": 12.746, "c": 5.322}, "sites": [["La", "4i", 0, 0.3662, 0], ["La", "4j", 0, 0.1344, 0.5], ["Co", "2a", 0, 0, 0], ["O", "4i", 0, 0.1601, 0], ["O", "4j", 0, 0.3123, 0.5], ["O", "8o", 0.247, 0, 0.2375]], "relaxed_in": "r²SCAN+U (U = 2.3 eV on Co)", "starting_structure": "a calculated one from the Materials Project"}, "values": {"curie_temperature_K": null, "mean_field_temperature_K": null, "curie_weiss_temperature_K": 8.0, "model_keeps_the_order": false, "magnon_bandwidth_meV": null, "mean_spins_with_what_they_induce_μB": {"Co": 1.0}, "chief_couplings": [{"pair": "Co–Co", "distance_Å": 5.29, "neighbours": 2, "J_meV": -0.59}, {"pair": "Co–Co", "distance_Å": 5.32, "neighbours": 2, "J_meV": 0.1}, {"pair": "Co–Co", "distance_Å": 6.9, "neighbours": 4, "J_meV": 0.78}, {"pair": "Co–Co", "distance_Å": 7.5, "neighbours": 4, "J_meV": 0.0}, {"pair": "Co–Co", "distance_Å": 8.71, "neighbours": 8, "J_meV": -0.01}]}, "ground_state": {"method": "r²SCAN+U", "program": "dft", "energy_above_hull_meV_per_atom": 66, "magnetic_order": "ferromagnetic", "kind_of_order_is_decided_in_this_method": false}, "notes_on_the_results": {"notes": ["All of one atom's couplings add up to: Co +2.06 meV.", "Cooled in UppASD, the model ends in a spiral with a period of about 19 Å, 0.16 meV per spin below this order. That gain is 13.5% of the cooled state's energy. In that state the Co–Co pairs at 5.29 Å that are parallel in this order have a mean cosine of −0.17, and the Co–Co pairs at 6.90 Å that are parallel in this order have a mean cosine of +0.64.", "In a classical Monte Carlo (UppASD) the cooled state orders at 4.1 K, against 9.1 K in mean field. Since that state isn't the collinear order that was calculated, neither of its temperatures is given as a value.", "The remaining notes are on the crystal's structure and ground state.", "The magnetic order is undecided, since the lowest states are too close to rank with confidence."]}, "run_times": {"this_property": ["r²SCAN+U single point, 6 runs (26 atoms, spin-polarised): from 21 s (45 k-points) to 27 s (36 k-points) on 4 vCPUs (AMD EPYC), summing to 2.4 min.", "r²SCAN+U single point, 4 runs (26 atoms, 36 k-points, spin-polarised): 12 to 15 s each on 16 vCPUs (AMD EPYC), summing to 53 s.", "UppASD, classical Heisenberg Monte Carlo temperature scan with the model's ground state (1 spin and 10 couplings per cell, supercells of some thousands of spins): 33 s on 16 vCPUs (AMD EPYC).", "Together these used 32 vCPU-minutes."]}}